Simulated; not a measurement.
{"formula": "Bi2WO6", "space_group": "Aea2", "property": "refractive index and optical absorption", "method": {"name": "r²SCAN by independent particles, moved to HSE06's gap, without excitons, local fields, phonons or spin–orbit coupling", "program": "dft", "known_error": "In our tests on 54 crystals with direct gaps over 1.2 eV, it missed the refractive index measured below the gap by 3% on average, while Abbe numbers were about a quarter too high, and absorption near the edge was often only half the measured."}, "notes": ["If p, d or f levels of Bi and W form a band edge, spin–orbit coupling mixes them, which can brighten a weak or forbidden transition, though not one that parity forbids, and can shrink the spread between polarisations.", "The onsets share the error of HSE06's gap. In our tests on 25 oxides of early transition metals to which it gave 2 to 4 eV, HSE06 missed the measured gap, mostly an edge of absorption, by 0.4 eV on average, and was usually too wide.", "Coordinates of k are in the reciprocal axes of the conventional cell."], "values": {"refractive_index_at_long_wavelengths": 2.34, "electronic_permittivity": 5.45, "refractive_index_at_589_nm": 2.42, "refractive_index_at_589_nm_by_polarisation": {"along a": 2.43, "along b": 2.45, "along c": 2.38}, "birefringence_at_long_wavelengths": 0.051, "birefringence_at_589_nm": 0.064, "abbe_number": 22, "onset_of_direct_absorption_at_1_per_μm_eV": 3.8, "onset_above_band_gap_eV": 0.48, "onset_of_direct_absorption_at_10_per_μm_eV": 4.62, "direct_absorption_at_589_nm_per_μm": 0, "efficiency_of_an_ideal_solar_cell_0.5_μm_thick_by_direct_absorption_percent": 0.5}, "structure": {"cell": {"a": 5.496, "b": 16.562, "c": 5.518}, "sites": [["Bi", "8b", 0.0246, 0.1733, 0], ["W", "4a", 0, 0, 0.463], ["O", "8b", 0.0774, 0.1071, 0.3889], ["O", "8b", 0.2341, 0.2494, 0.7131], ["O", "8b", 0.2434, 0.4795, 0.1703]], "relaxed_in": "r²SCAN", "starting_structure": "a calculated one from the Materials Project"}, "ground_state": {"method": "r²SCAN", "program": "dft", "energy_above_hull_meV_per_atom": 0, "magnetic_order": "none"}, "notes_on_the_results": {"notes": ["Every transition is moved up by 0.80 eV, which makes the least direct gap 3.32 eV, as in HSE06. That is also its band gap.", "The transition across r²SCAN's least direct gap, at the zone-boundary point k = (0, 1, 0), is weak: its Kane energy 2|p|²/m is 0.02 eV, as a mean over polarisations (0.00 along a, 0.00 along b and 0.06 along c). The first transition at that point whose mean Kane energy is 1 eV or more lies 2.08 eV higher.", "Direct absorption that is under 1 per μm, but can still matter in a thick piece, begins at the least direct gap of 3.32 eV.", "Some polarisation reaches 1 per μm at 3.76 eV, and at 4.03 eV all of them do, a spread of 0.27 eV. By axis, it is first reached at 3.76 eV along a, 4.03 eV along b and 3.99 eV along c.", "Up to 10 eV, the mean ε₂, smoothed, has peaks of 11 at 6.2 eV and 7.3 at 8.5 eV.", "The remaining notes are on the crystal's structure and ground state.", "Without spin–orbit coupling, a wide gap in r²SCAN of an oxide of Bi is typically within about 10% of the measured edge of absorption."]}, "run_times": {"this_property": ["HSE06 single point (18 atoms, 36 k-points): 39 s on 16 vCPUs (Intel Xeon).", "r²SCAN single point with independent-particle optics, 2 runs (18 atoms, 75 k-points): 28 s (1 k-point for the optics, 39 empty bands) and 4.2 min (65 empty bands) on 4 vCPUs (AMD EPYC).", "Together these used 29 vCPU-minutes."]}}